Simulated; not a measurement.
{"formula": "Ba2WO3F4", "space_group": "Cc", "property": "vacancy", "of": {"defect": "F vacancy", "site": ["F", "4a", 0.0022, 0.1507, 0.3785], "charge": 0}, "method": {"name": "r²SCAN supercell, relaxed in a fixed cell", "program": "dft", "known_error": "In 25 pure metals the vacancy's energy was 0.3 eV from the measured one on average and up to 1.1 eV off, and five vacancies other than O's in compounds with a gap were 0.2 to 1.1 eV too low; no alloy or metallic compound was checked, and of magnetic compounds only two oxides, whose O vacancies were 0.3 and 0.9 eV too high."}, "notes": ["It is in a supercell of 80 atoms that repeats every 11.5 Å.", "In the compound the chemical potential of F is at most its element's, and wherever it is lower, the vacancy costs less by as much.", "Only the neutral defect was calculated, though in a crystal with a gap a charged one may cost less.", "An element's sites are numbered in the order in which the structure lists them.", "The values leave out spin–orbit coupling.", "The remaining notes are on the crystal's structure and ground state.", "In a wide-gap oxide of Ti, V, Nb, Ta, Mo or W, the gap in r²SCAN is typically 0 to 15% below the measured edge of absorption, by our tests.", "With spin–orbit coupling a gap in r²SCAN is usually too narrow, so it needn't be nearer the real one than the gap without."], "structure": {"cell": {"a": 11.481, "b": 9.438, "c": 7.186, "beta": 126.06}, "sites": [["Ba", "4a", 0, 0.1181, 0], ["Ba", "4a", 0.2076, 0.3246, 0.6716], ["W", "4a", 0.3827, 0.031, 0.5483], ["O", "4a", 0.0583, 0.4077, 0.1783], ["O", "4a", 0.2833, 0.1835, 0.3929], ["O", "4a", 0.3674, 0.0607, 0.7919], ["F", "4a", 0.0022, 0.1507, 0.3785], ["F", "4a", 0.1886, 0.0834, 0.893], ["F", "4a", 0.32, 0.4628, 0.0567], ["F", "4a", 0.4619, 0.1664, 0.1905]], "relaxed_in": "r²SCAN", "starting_structure": "a calculated one from the Materials Project"}, "values": {"formation_energy_with_its_atom_put_in_its_element_eV": 4.96, "the_same_with_no_atom_moved_eV": 5.93, "element_as": "F₂ molecules", "change_of_net_moment_muB": 1.0}, "ground_state": {"method": "r²SCAN", "program": "dft", "energy_above_hull_meV_per_atom": 0, "magnetic_order": "none"}, "notes_on_the_results": {"notes": ["Of the sites that DFT relaxed, the cheapest is F1.", "Relaxing moves the nearest atoms: 4 Ba by 0.17 Å outwards on average; 4 F by 0.06 to 0.63 Å inwards; 2 O by 0.09 Å inwards on average.", "The crystal's gap in r²SCAN is 4.24 eV, and the vacancy leaves 1.0 electrons in levels about 0.1 eV under the conduction band. In so small a cell, the vacancy's energy can lie 0.5 eV from a lone one's.", "A learned potential (PET-OMat) gave DFT its first guesses, and found no other low minimum by pushing the atoms around this vacancy. From the undistorted crystal, DFT reached the same energy. Also relaxed: F4, 0.51 eV higher (its largest move is F's 0.52 Å and its highest filled level lies about 4.1 eV above the valence band); F2, 0.66 eV higher (its largest move is O's 0.38 Å and its highest filled level lies about 4.1 eV above the valence band). F3 doesn't count, since on relaxing a neighbour moves into the vacancy."]}, "run_times": {"this_property": ["The learned potential PET-OMat, relaxations of a supercell with a vacancy (79 atoms, 4 defect positions): 2.7 min on 16 vCPUs (AMD EPYC).", "r²SCAN relaxation in a fixed cell, 17 runs (4 k-points): from 23 s (80 atoms, 6 steps) to 1.8 min (79 atoms, spin-polarised, 13 steps) on 16 vCPUs (AMD EPYC), summing to 13 min.", "r²SCAN single point, 21 runs (79 atoms, spin-polarised): from 26 s (4 k-points) to 63 s (16 k-points) on 16 vCPUs, summing to 11 min.", "r²SCAN single point, 2 runs (20 atoms): 15 s (16 k-points) and 27 s (4×4×4 k-mesh) on 4 vCPUs (AMD EPYC).", "Together these used 7.3 vCPU-hours.", "Its runs, timed or not, include those on the perfect crystal, but not any shared ones behind its element's energy."]}}